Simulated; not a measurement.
{"subject": "Segregation of Al in place of Ni to the metastable form of the coincidence interface of NiAl(110) with N-terminated wurtzite AlN(000-1)", "series": ["Guests in place of Ni at the metastable form of the coincidence interface of NiAl(110) with N-terminated wurtzite AlN(000-1), in which the guest changes", "Al in place of Ni at the interfaces of NiAl (CsCl type), in which the other material or the faces that meet changes"], "method": "Plane-wave PAW r²SCAN, at a cutoff of 510 eV, with no spin–orbit coupling, zero-point energy or entropy. The periodic cell has 196 sites and one guest for every 0.93 nm² of the interface, 8.1 Å from its images. Its size is fixed, and its second interface, whose atoms are held, is 14.2 Å away across the NiAl. The learned potential PET-MAD proposed forms at the interface from 69 starts. r²SCAN relaxed 7 of those forms, mostly the likeliest to be lowest. The perfect crystal, in a cell of 128 sites, was searched likewise. A guest beside a vacancy wasn't tried, and a large one may lie lower there. Nor was it tried on the sites of the AlN or inside that, where it may lie lower. Relaxations ran to 0.015 eV/Å, looser than the program's default, on 4 k-points with a Gaussian smearing of 0.25 eV. Each energy is a single point on 26 k-points, at a smearing of 0.15 eV, with a search for lower electronic states, extrapolated to no smearing. In those the program solves a few k-points and interpolates to the rest, which isn't its default, and the search's trials take a coarser mesh. The other cells' meshes are about as dense. The other methods are such single points on r²SCAN's lowest structures, scaled to their own volume of NiAl: PBEsol (480 eV, lengths × 0.9993) and RPBE (480 eV, lengths × 1.0186). Neighbours are an element's atoms up to 1.25 times as far as its nearest. A Bader charge is left out where the program warned that the basins are ill-defined. A segregation energy is a form's energy less that of the guest's lowest form in the perfect crystal, so a negative one means that the interface binds it. Whether the guest would dissolve or precipitate isn't tested.", "known_errors": "In our tests on 6 cases at interfaces, twice the area moved the lowest segregation energy by 0.04 eV on average (8% of the mean size, and at most 0.11 eV), and the change in the work of separation by 0.07 eV on average (8% of the mean size, and at most 0.18 eV). Harder searches on other potentials found a form over 0.05 eV lower, in the bulk or at the interface, in none of 20 random cases, and on the faces in 4 of 20. None of those tests had a compound wire or SiO2. ", "lab_check": "Too few measurements could be compared to pass or fail our segregation energies at interfaces. Against the only one, a loosely measured enthalpy at Al's interface with Al₂O₃, r²SCAN bound the guest too weakly, by 57% of the measured size.", "clean_interface": {"method": "r²SCAN", "surface_cells_of_wire_and_partner": [8, 11], "angle_between_their_shortest_lattice_vectors_deg": 12.4, "wire_strain_percent": 0, "partner_principal_strains_percent": [3.7, -2.7], "wire_thickness_A": 14.2, "partner_thickness_A": 10.2, "wire_atoms_in_a_full_layer": 16, "wire_atoms_added_at_the_interface": -4, "wires_outer_layers": [{"atoms": 12, "spacing_from_the_partners_first_layer_A": 1.83}], "pairs_across_the_interface": {"Al-Al": {"shortest_A": 2.63, "within_2.9_A": {"pairs_per_nm2": 5.4, "mean_A": 2.78}}, "Al-N": {"shortest_A": 1.88, "within_2.3_A": {"pairs_per_nm2": 7.5, "mean_A": 1.98}}, "Ni-Al": {"shortest_A": 2.69, "within_2.94_A": {"pairs_per_nm2": 6.5, "mean_A": 2.8}}, "Ni-N": {"shortest_A": 1.95, "within_2.34_A": {"pairs_per_nm2": 6.5, "mean_A": 2.01}}}, "work_of_separation_J_m2": 3.93, "parted_face": "The faces keep the interface's own arrangement or number of atoms, so they aren't both perfect.", "work_of_adhesion_against_a_perfect_face_J_m2": 3.37, "work_of_parting_one_layer_within_the_wire_J_m2": 3.3, "found_by": "learned potentials' searches over translations and the number of the wire's formula units, with the lowest forms relaxed in r²SCAN. The orientation and termination were chosen, and the interface was kept sharp.", "antisites": "The clean interface already has Ni near a site of the crystal's Al (0.9 Å from the plane). Sites here are named by their atoms in the clean cell. So a guest or vacancy in such an atom's place is really on the other sublattice, and its binding includes that antisite's removal, while the other element in its place restores the crystal's order."}, "doubts": ["Some of these results are doubtful; see the notes after them."], "in_the_perfect_crystal": [{"form": "in place of Ni", "r²SCAN": {"site_without_the_guest": {"neighbours": "8 Al at a mean 2.48 Å and 6 Ni at a mean 2.86 Å", "Voronoi_volume_A3": 11.7}, "guest_to_neighbours_A": {"Al": [2.6, 2.6, 2.6, 2.6, 2.6, 2.6, 2.6, 2.6], "Ni": [2.8, 2.8, 2.8, 2.8, 2.8, 2.8]}, "guest_Voronoi_volume_A3": 12.7, "largest_move_of_the_host_A": 0.12, "guest_Bader_charge_e": 0.04}}], "at_the_interface": [{"form": "in place of Ni, 0.9 Å from the plane (the roomiest site)", "such_places_per_nm2": 1.08, "r²SCAN": {"site_without_the_guest": {"neighbours": "1 N at a mean 1.96 Å, 4 Al at a mean 2.61 Å and 3 Ni at a mean 2.53 Å", "Voronoi_volume_A3": 14.4}, "guest_to_neighbours_A": {"N": [1.92], "Ni": [2.38, 2.38, 2.47]}, "guest_Voronoi_volume_A3": 14.7, "largest_move_of_the_host_A": 0.29, "guest_Bader_charge_e": 1.86, "segregation_energy_eV": -2.62}}, {"form": "in place of Ni, 0.9 Å from the plane", "such_places_per_nm2": 1.08, "r²SCAN": {"site_without_the_guest": {"neighbours": "1 N at a mean 1.95 Å, 5 Al at a mean 2.53 Å and 3 Ni at a mean 2.66 Å", "Voronoi_volume_A3": 13.3}, "guest_off_that_site_A": 1.31, "guest_to_neighbours_A": {"N": [1.92], "Ni": [2.35, 2.45, 2.46]}, "guest_Voronoi_volume_A3": 14.8, "largest_move_of_the_host_A": 1.24, "guest_Bader_charge_e": 1.85, "segregation_energy_eV": -2.45}}, {"form": "in place of Ni, 0.9 Å from the plane", "such_places_per_nm2": 1.08, "r²SCAN": {"site_without_the_guest": {"neighbours": "1 N at a mean 1.98 Å, 7 Al at a mean 2.63 Å and 3 Ni at a mean 2.82 Å", "Voronoi_volume_A3": 12.8}, "guest_to_neighbours_A": {"N": [1.87], "Ni": [2.46, 2.49, 2.89], "Al": [2.55, 2.66, 2.77, 2.89, 2.9, 2.97, 3.11, 3.17]}, "guest_Voronoi_volume_A3": 14.0, "largest_move_of_the_host_A": 0.44, "guest_Bader_charge_e": 1.66, "segregation_energy_eV": -1.62}}, {"form": "in place of Ni, 0.9 Å from the plane", "such_places_per_nm2": 1.08, "r²SCAN": {"site_without_the_guest": {"neighbours": "1 N at a mean 1.98 Å, 7 Al at a mean 2.60 Å and 4 Ni at a mean 2.90 Å", "Voronoi_volume_A3": 12.2}, "guest_to_neighbours_A": {"N": [1.85], "Ni": [2.44, 2.59, 2.68], "Al": [2.48, 2.8, 2.91, 2.92, 2.92, 2.96, 3.02, 3.05]}, "guest_Voronoi_volume_A3": 13.7, "largest_move_of_the_host_A": 0.63, "guest_Bader_charge_e": 1.59, "segregation_energy_eV": -1.59}}, {"form": "in place of Ni, 1.0 Å from the plane", "such_places_per_nm2": 1.08, "r²SCAN": {"site_without_the_guest": {"neighbours": "1 N at a mean 2.09 Å, 6 Al at a mean 2.49 Å and 3 Ni at a mean 2.80 Å", "Voronoi_volume_A3": 12.2}, "guest_off_that_site_A": 0.35, "guest_to_neighbours_A": {"N": [1.89], "Ni": [2.46, 2.77, 2.89], "Al": [2.55, 2.61, 2.69, 2.8, 2.82, 2.86, 3.0, 3.1]}, "guest_Voronoi_volume_A3": 13.5, "largest_move_of_the_host_A": 0.57, "guest_Bader_charge_e": 1.1, "segregation_energy_eV": -1.06}}, {"form": "in place of Ni, 1.0 Å from the plane", "such_places_per_nm2": 1.08, "r²SCAN": {"site_without_the_guest": {"neighbours": "1 N at a mean 2.11 Å, 7 Al at a mean 2.56 Å and 3 Ni at a mean 2.85 Å", "Voronoi_volume_A3": 12.3}, "guest_to_neighbours_A": {"N": [1.91], "Ni": [2.44, 2.75], "Al": [2.59, 2.59, 2.62, 2.75, 2.81, 2.9, 2.9, 2.95]}, "guest_Voronoi_volume_A3": 13.2, "largest_move_of_the_host_A": 0.37, "guest_Bader_charge_e": 1.1, "segregation_energy_eV": -0.99}}, {"form": "in place of Ni, 3.0 Å from the plane (the tightest site)", "such_places_per_nm2": 1.08, "r²SCAN": {"site_without_the_guest": {"neighbours": "7 Al at a mean 2.44 Å and 5 Ni at a mean 2.72 Å", "Voronoi_volume_A3": 11.5}, "guest_to_neighbours_A": {"Ni": [2.34, 2.53, 2.73, 2.8, 2.88], "Al": [2.55, 2.56, 2.56, 2.6, 2.61, 2.64, 2.67]}, "guest_Voronoi_volume_A3": 12.7, "largest_move_of_the_host_A": 0.2, "segregation_energy_eV": -0.21}}], "lowest_form": {"segregation_energy_eV": {"r²SCAN": -2.62, "PBEsol": -2.6, "RPBE": -2.38}, "agreement": "The methods agree on the sign. In r²SCAN, PBEsol and RPBE the interface binds the guest. They span 0.24 eV, or 9% of the largest."}, "structure": {"about": "The lowest form at the interface, relaxed in r²SCAN, in Å, from the guest outwards. The interface is normal to z.", "cell": [[0.0, 8.099, 0.0], [-11.454, 0.0, 0.0], [0.189, -0.338, 24.454]], "atoms": "Al 0.00 0.00 0.00; N -0.29 0.79 1.72; Ni -1.37 -0.41 -1.90; Ni 1.38 -0.33 -1.91; Ni 1.29 -2.11 -0.03; Al 0.04 1.71 -2.04; Al -0.67 -0.93 2.47; Al -2.70 -0.81 0.05; N 0.69 -2.08 1.86; Al 2.89 -0.30 0.05; Al 1.43 1.34 2.35; Al -0.03 -2.45 -1.95; N -2.45 -1.27 1.89; N 2.79 0.12 1.90; Al -1.72 2.00 2.32; Al -2.73 1.57 -1.97; Al 2.84 1.63 -1.93; Al 2.43 -1.66 2.46; N 1.80 3.10 1.75; Al 0.03 -0.42 -3.99; Al 2.80 -2.40 -1.95; Al -2.80 -2.52 -1.99; N -3.48 1.59 1.90; Al 2.35 3.60 -0.02; Ni -4.00 1.56 -0.02; Al -2.30 3.66 -0.06; N -1.49 3.78 1.68; Ni -1.35 3.62 -2.18; Al 0.32 -3.84 2.26; Ni 1.36 3.71 -2.11; N -0.68 -0.91 4.33; Ni 1.49 1.58 -3.99; Ni -1.41 1.60 -4.02; Al -3.83 -0.11 2.52; Ni -4.19 -0.50 -1.82; N 1.39 1.32 4.27; Ni 4.43 1.63 -0.09; Ni 4.34 -0.40 -1.83; Al -2.81 -3.07 2.36; Ni 4.09 -2.60 0.00; Ni -1.40 -2.44 -3.99; Al -2.85 -0.43 -3.96; Ni 1.46 -2.44 -4.00; Al 2.91 -0.42 -3.93; Al -0.34 0.86 4.88; N -1.71 2.02 4.25; Ni -4.24 -2.72 -0.09; N 3.84 -2.80 1.96; Al 4.53 0.64 2.44; N 2.44 -1.64 4.35; Al 0.69 -2.12 4.88; Al 0.04 3.63 -4.12; Al 3.52 3.56 2.47; Al 2.76 0.13 4.88; Al -2.42 -1.36 4.91; Al -5.63 -0.52 0.11; N 0.34 -3.87 4.22; N 4.91 2.41 1.81; Ni -4.16 3.53 -1.87; N -3.80 -0.16 4.39; Ni 4.21 3.62 -1.85; N -5.56 -0.57 2.00; N -2.77 -3.11 4.28; Al 1.72 3.07 4.87; Ni -4.26 1.62 -3.98; Al -4.79 2.77 2.49; Ni 4.35 1.61 -3.92; N -4.58 -3.56 1.83; Al 2.90 3.63 -3.99; Al -2.86 3.62 -4.03; Al -5.60 1.58 -1.93; Ni -1.42 -0.42 -5.97; Ni 1.49 -0.45 -5.97; Al -3.44 1.60 4.92; Al 0.05 1.59 -6.02; N 4.52 0.60 4.35; Al -1.38 3.78 4.85; Ni -4.30 -2.45 -3.93; Ni 4.32 -2.45 -3.92; Al 0.02 -2.45 -6.02; Al 5.55 -2.34 2.47; Al 5.71 -2.50 -1.90; N 3.49 3.51 4.35; Al 5.70 3.59 0.19; Al 3.82 -2.82 4.92; Al -2.85 1.60 -6.02; N -0.36 0.88 6.78; Al 2.91 1.59 -6.00; Al -5.69 -0.43 -3.91; Al -2.85 -2.45 -6.00; N -4.84 2.78 4.36; Al 2.91 -2.46 -5.99; N 0.69 -2.08 6.78; Ni -1.42 3.62 -6.07; Ni 1.50 3.62 -6.06; Al 4.86 2.34 4.94; N 2.76 0.15 6.78; N -2.42 -1.34 6.81; Ni -4.29 -0.41 -5.98; Ni 4.34 -0.44 -5.98; Al -5.56 -0.61 4.93; Al -0.67 -0.88 7.39; N 5.57 -2.37 4.37; Al -4.50 -3.55 4.92; Al 1.38 1.33 7.34; N 1.73 3.09 6.77; Al -5.70 3.62 -3.91; N -3.46 1.63 6.82; Al -1.72 2.07 7.40; N -1.39 3.81 6.75; Al 2.43 -1.61 7.39; Al 0.04 -0.44 -7.99; Ni -4.29 3.62 -6.02; Ni 4.34 3.63 -6.00; N 3.81 -2.80 6.81; Al -3.79 -0.14 7.38; Ni -1.39 1.59 -8.03; Al 0.35 -3.83 7.36; Ni 1.48 1.59 -8.06; Al -5.71 1.60 -5.99; Al -2.77 -3.10 7.35; Al -2.83 -0.44 -8.00; Ni 1.47 -2.46 -8.01; Al 2.90 -0.43 -8.00; Ni -1.40 -2.46 -8.05; Al -5.69 -2.45 -5.98; Al 4.50 0.60 7.36; N 4.86 2.37 6.83; Al 0.04 3.61 -8.04; N -5.56 -0.59 6.82; N -4.51 -3.54 6.81; Al 3.47 3.55 7.40; Ni -4.28 1.59 -8.03; Al -2.84 3.61 -8.04; Al 2.91 3.61 -8.03; Ni 4.32 1.59 -8.05; Al -4.84 2.81 7.42; N -0.66 -0.91 9.30; N 1.37 1.31 9.23; Ni 4.33 -2.46 -8.01; Ni -4.27 -2.47 -8.04; Al 5.55 -2.36 7.38; N -1.72 2.06 9.31; N 2.44 -1.62 9.30; Al -5.70 -0.44 -8.01; Al -0.35 0.86 9.95; N -3.78 -0.17 9.28; N 0.36 -3.87 9.25; Ni -1.36 -0.45 -9.99; Ni 1.46 -0.46 -9.98; N -2.77 -3.13 9.23; Al 0.71 -2.14 9.94; Al 0.08 1.58 -10.09; Al 2.75 0.16 9.85; Al -2.40 -1.41 9.85; N 4.51 0.57 9.25; Al 0.02 -2.48 -10.09; Al 1.72 3.04 9.84; Al -5.70 3.61 -8.02; N 3.47 3.52 9.31; Al -2.81 1.58 -10.04; Al 2.89 1.59 -10.13; Al -3.46 1.57 9.98; Al -1.39 3.83 9.88; Al 2.88 -2.46 -10.05; Ni -1.38 3.58 -10.04; Al -2.81 -2.48 -10.09; Ni 1.48 3.63 -10.05; N -4.85 2.79 9.34; Ni -4.25 -0.44 -10.01; Ni 4.30 -0.44 -10.02; Al 3.81 -2.82 9.97; N 5.55 -2.37 9.28; Al -5.55 -0.60 9.78; Al 4.85 2.31 9.90; Al -4.51 -3.53 9.93; Ni -4.27 3.60 -10.01; Ni 4.31 3.63 -10.02; Al -5.72 1.59 -10.08; Al -5.69 -2.46 -10.06; Al 0.04 -0.45 -12.02; Ni -1.34 1.55 -12.06; Al -2.81 -0.44 -11.98; Ni 1.69 1.26 12.14; Al 2.88 -0.46 -12.01; Ni 1.43 -2.47 -12.09; Al 0.04 3.60 -12.06; Ni -1.22 -2.86 12.21; Ni -4.22 1.58 -12.03; Al -2.85 3.59 -12.03; Al 2.92 3.62 -12.08; Ni 4.28 -2.45 -12.04; Ni 4.34 1.60 -12.20; Ni -4.28 -2.48 -12.11; Al -5.69 -0.45 -11.96; Al -5.69 3.61 -12.04"}, "notes_on_the_results": {"doubts": ["The clean interface is only metastable. "]}, "run_times": ["relaxations with the learned potential PET-MAD, which propose the guest's sites, 2 runs (128 to 196 atoms): 72 to 338 s each on 16 vCPUs (Intel Xeon).", "r²SCAN relaxation, 14 runs (128 to 196 atoms): 128 to 512 s each on 8 vCPUs (AMD EPYC, Intel Xeon).", "r²SCAN single point, with a search for lower electronic states, in the DFT code (128 atoms): 36 s on one H200.", "r²SCAN single point, with a search for lower electronic states, in the DFT code, 9 runs (128 to 196 atoms): 306 to 1,844 s each on 16 vCPUs (AMD EPYC, Intel Xeon).", "PBEsol stresses of the perfect crystal, for its lattice, in the DFT code (2 atoms): 5 s on 16 vCPUs (AMD EPYC).", "PBEsol single point, with a search for lower electronic states, in the DFT code, 4 runs (128 to 196 atoms): 19 to 24 s each on one H200.", "RPBE stresses of the perfect crystal, for its lattice, in the DFT code (2 atoms): 7 s on 16 vCPUs (AMD EPYC).", "RPBE single point, with a search for lower electronic states, in the DFT code, 3 runs (128 to 196 atoms): 22 to 23 s each on one H200.", "RPBE single point, with a search for lower electronic states, in the DFT code (128 atoms): 23 s on one H100."]}